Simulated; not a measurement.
{"material": "amorphous Er₂Si₂O₇ on GaN", "family": "amorphous insulators on GaN and silicon carbide", "design": {"channel": "GaN", "host": "Er", "guest": "Si", "share": 0.5, "nitrogen": 0}, "what": "one periodic stack of amorphous Er₂Si₂O₇ and GaN(0001), with two interfaces", "formula": "Er20Ga120H18N120O79Si20", "method": "Quenched from the melt with the learned potential PET-MAD, and partly relaxed in r²SCAN (our DFT code) with the channel's inner planes held. The barriers use this stack's line-up, HSE06 edges for the channel, and dielectric-dependent PBE0 edges for the vibrating glass. The channel is two mirrored halves, whose backs are capped with hydrogen and face each other across a gap.", "check_against_measurements": {"summary": "Barriers for holes were compared with 18 photoemission values from three groups, mostly of simple oxides on GaN. A change of insulator within one group's values was 0.63 eV off, against 1.03 eV for predicting no change, but among the metal oxides alone it was hardly better than predicting no change. Barriers for electrons failed the same check (1.6 eV off, no better than no change), and oxynitrides, the interface's own dipole and the other properties are unchecked.", "properties": {"barrier for holes": {"bar": "missed, with an error in a change of 0.63 eV, where 0.5 was allowed and predicting no change gives 1.03", "least_change_taken_as_resolved": "0.65 eV"}}, "failed": {"barrier for electrons": "an error in a change of 1.63 eV, against a bar of 0.50 and 1.60 for predicting no change"}}, "known_limit": "Against 12 measured cases on GaN and SiC, ten of this method's conduction edges were within about 0.8 eV, as often high as low. MgO's was about 3 eV too low, and that of an oxide of Al and Ti 1.5 eV too high. So a change in the barrier for electrons between insulators was no better than predicting none. Where our DFT code holds a lanthanide's 4f shell in the core, it uses pslibrary's PAW files with an added f projector. That projector was set by agreement with VASP, so a repeat in VASP isn't wholly independent.", "caveats": ["The learned potential treated Er as Y. DFT has Er with its 4f shell in the core, so the edges leave out any 4f levels.", "By our own rule, a cell is partly crystallised if its cations' strongest Bragg peak is over half a perfect crystal's. Glassy ones have 0.15 to 0.4 of it, and some lie between.", "The hybrid's gaps of these glasses can miss those of real films by about 2 eV either way. Silica's is 9.9 eV against a measured 8.9 (Afanas'ev and Stesmans, 2000), and MgO's barriers on GaN are 2.3 eV for holes and 0.1 for electrons, against a measured 1.2 and 2.8 (Supardan and colleagues, 2019)."], "against_photoemission": "This very pair wasn't compared. In the check's SiO₂ on GaN, the barrier for holes is within 0.1 eV of the median of 2 series of measurements (whose values span 1.2 eV). This design may miss by another amount.", "quench_ps": 13.8, "partly_crystallised": false, "strongest_bragg_peak_of_the_cations": 0.217, "barriers_ev": {"electrons": 2.509, "holes": 1.639}, "r2scan_gap_at_one_k_point_ev": 2.312, "largest_force_left_ev_angstrom": 0.422, "structure_from_learned_potential": {"lattice_angstrom": [[9.567, 5.524, 0.0], [-9.567, 5.524, 0.0], [0.0, 0.0, 46.669]], "sites_fractional": [["Ga", 0.9997, 0.4985, 0.6044], ["Ga", 0.1679, 0.8343, 0.6004], ["Ga", 0.9978, 0.0139, 0.6043], ["Ga", 0.1724, 0.3356, 0.6029], ["Ga", 0.3309, 0.6657, 0.6007], ["Ga", 0.3302, 0.1676, 0.595], ["Ga", 0.5004, 0.5019, 0.5978], ["Ga", 0.6676, 0.8367, 0.6004], ["Ga", 0.4981, 0.9957, 0.5983], ["Ga", 0.6579, 0.3315, 0.601], ["Ga", 0.8293, 0.6593, 0.6056], ["Ga", 0.8287, 0.1657, 0.6031], ["N", 0.1628, 0.6654, 0.5876], ["N", 0.3318, 0.9991, 0.586], ["N", 0.1631, 0.1696, 0.5858], ["N", 0.3325, 0.5006, 0.5868], ["N", 0.497, 0.8293, 0.5863], ["N", 0.5, 0.3354, 0.5846], ["N", 0.6717, 0.6679, 0.5878], ["N", 0.8327, 0.005, 0.5872], ["N", 0.6636, 0.1675, 0.5878], ["N", 0.8309, 0.4968, 0.5895], ["N", 0.9959, 0.8355, 0.5921], ["N", 0.0014, 0.3328, 0.5897], ["Ga", 0.1657, 0.6657, 0.5459], ["Ga", 0.333, 0.999, 0.5444], ["Ga", 0.1644, 0.1673, 0.5449], ["Ga", 0.3322, 0.4994, 0.5453], ["Ga", 0.4997, 0.832, 0.545], ["Ga", 0.5012, 0.3342, 0.5439], ["Ga", 0.6686, 0.6673, 0.5459], ["Ga", 0.834, 0.0015, 0.5459], ["Ga", 0.6674, 0.1674, 0.5457], ["Ga", 0.8337, 0.5002, 0.5468], ["Ga", 0.9983, 0.8338, 0.5474], ["Ga", 0.0004, 0.3332, 0.547], ["N", 0.0, 0.5, 0.5318], ["N", 0.1667, 0.8333, 0.5318], ["N", 0.0, 0.0, 0.5318], ["N", 0.1667, 0.3333, 0.5318], ["N", 0.3333, 0.6667, 0.5318], ["N", 0.3333, 0.1667, 0.5318], ["N", 0.5, 0.5, 0.5318], ["N", 0.6667, 0.8333, 0.5318], ["N", 0.5, 0.0, 0.5318], ["N", 0.6667, 0.3333, 0.5318], ["N", 0.8333, 0.6667, 0.5318], ["N", 0.8333, 0.1667, 0.5318], ["Ga", 0.0, 0.5, 0.4899], ["Ga", 0.1667, 0.8333, 0.4899], ["Ga", 0.0, 0.0, 0.4899], ["Ga", 0.1667, 0.3333, 0.4899], ["Ga", 0.3333, 0.6667, 0.4899], ["Ga", 0.3333, 0.1667, 0.4899], ["Ga", 0.5, 0.5, 0.4899], ["Ga", 0.6667, 0.8333, 0.4899], ["Ga", 0.5, 0.0, 0.4899], ["Ga", 0.6667, 0.3333, 0.4899], ["Ga", 0.8333, 0.6667, 0.4899], ["Ga", 0.8333, 0.1667, 0.4899], ["N", 0.1667, 0.6667, 0.4762], ["N", 0.3333, 1.0, 0.4762], ["N", 0.1667, 0.1667, 0.4762], ["N", 0.3333, 0.5, 0.4762], ["N", 0.5, 0.8333, 0.4762], ["N", 0.5, 0.3333, 0.4762], ["N", 0.6667, 0.6667, 0.4762], ["N", 0.8333, 1.0, 0.4762], ["N", 0.6667, 0.1667, 0.4762], ["N", 0.8333, 0.5, 0.4762], ["N", 0.0, 0.8333, 0.4762], ["N", 1.0, 0.3333, 0.4762], ["Ga", 0.1667, 0.6667, 0.4342], ["Ga", 0.3333, 1.0, 0.4342], ["Ga", 0.1667, 0.1667, 0.4342], ["Ga", 0.3333, 0.5, 0.4342], ["Ga", 0.5, 0.8333, 0.4342], ["Ga", 0.5, 0.3333, 0.4342], ["Ga", 0.6667, 0.6667, 0.4342], ["Ga", 0.8333, 1.0, 0.4342], ["Ga", 0.6667, 0.1667, 0.4342], ["Ga", 0.8333, 0.5, 0.4342], ["Ga", 0.0, 0.8333, 0.4342], ["Ga", 1.0, 0.3333, 0.4342], ["N", 0.0, 0.5, 0.4205], ["N", 0.1667, 0.8333, 0.4205], ["N", 0.0, 0.0, 0.4205], ["N", 0.1667, 0.3333, 0.4205], ["N", 0.3333, 0.6667, 0.4205], ["N", 0.3333, 0.1667, 0.4205], ["N", 0.5, 0.5, 0.4205], ["N", 0.6667, 0.8333, 0.4205], ["N", 0.5, 0.0, 0.4205], ["N", 0.6667, 0.3333, 0.4205], ["N", 0.8333, 0.6667, 0.4205], ["N", 0.8333, 0.1667, 0.4205], ["Ga", 0.0, 0.5, 0.3786], ["Ga", 0.1667, 0.8333, 0.3786], ["Ga", 0.0, 0.0, 0.3786], ["Ga", 0.1667, 0.3333, 0.3786], ["Ga", 0.3333, 0.6667, 0.3786], ["Ga", 0.3333, 0.1667, 0.3786], ["Ga", 0.5, 0.5, 0.3786], ["Ga", 0.6667, 0.8333, 0.3786], ["Ga", 0.5, 0.0, 0.3786], ["Ga", 0.6667, 0.3333, 0.3786], ["Ga", 0.8333, 0.6667, 0.3786], ["Ga", 0.8333, 0.1667, 0.3786], ["N", 0.1667, 0.6667, 0.3649], ["N", 0.3333, 1.0, 0.3649], ["N", 0.1667, 0.1667, 0.3649], ["N", 0.3333, 0.5, 0.3649], ["N", 0.5, 0.8333, 0.3649], ["N", 0.5, 0.3333, 0.3649], ["N", 0.6667, 0.6667, 0.3649], ["N", 0.8333, 1.0, 0.3649], ["N", 0.6667, 0.1667, 0.3649], ["N", 0.8333, 0.5, 0.3649], ["N", 0.0, 0.8333, 0.3649], ["N", 1.0, 0.3333, 0.3649], ["H", 0.3333, 1.0, 0.343], ["H", 0.1667, 0.1667, 0.343], ["H", 0.3333, 0.5, 0.343], ["H", 0.5, 0.8333, 0.343], ["H", 0.6667, 0.6667, 0.343], ["H", 0.6667, 0.1667, 0.343], ["H", 0.8333, 0.5, 0.343], ["H", 0.0, 0.8333, 0.343], ["H", 1.0, 0.3333, 0.343], ["Ga", 0.0021, 0.5037, 0.0038], ["Ga", 0.1718, 0.8413, 0.9996], ["Ga", 0.9995, 0.0009, 0.0005], ["Ga", 0.1749, 0.3356, 1.0], ["Ga", 0.3355, 0.6689, 0.9972], ["Ga", 0.3387, 0.1696, 0.0033], ["Ga", 0.5052, 0.5023, 0.0028], ["Ga", 0.6724, 0.837, 0.9978], ["Ga", 0.5054, 0.9984, 0.9986], ["Ga", 0.6694, 0.333, 0.0015], ["Ga", 0.8366, 0.6663, 0.0013], ["Ga", 0.8426, 0.1747, 0.9971], ["N", 0.1718, 0.6745, 0.0131], ["N", 0.3398, 0.0028, 0.0137], ["N", 0.1687, 0.168, 0.014], ["N", 0.336, 0.5044, 0.0135], ["N", 0.5023, 0.83, 0.0128], ["N", 0.5038, 0.333, 0.0155], ["N", 0.6718, 0.6708, 0.0135], ["N", 0.8369, 0.0051, 0.0133], ["N", 0.6713, 0.166, 0.013], ["N", 0.8343, 0.5008, 0.0161], ["N", 0.0031, 0.8351, 0.0137], ["N", 0.0093, 0.3375, 0.0134], ["Ga", 0.1687, 0.6687, 0.0554], ["Ga", 0.3348, 0.9999, 0.0558], ["Ga", 0.1662, 0.1669, 0.056], ["Ga", 0.333, 0.5011, 0.0555], ["Ga", 0.5004, 0.8324, 0.0547], ["Ga", 0.501, 0.3333, 0.0567], ["Ga", 0.6678, 0.6683, 0.0555], ["Ga", 0.8333, 0.0008, 0.055], ["Ga", 0.6675, 0.1659, 0.0549], ["Ga", 0.8328, 0.5, 0.0568], ["Ga", 0.0007, 0.8336, 0.0556], ["Ga", 0.0006, 0.3323, 0.0555], ["N", 0.0, 0.5, 0.0694], ["N", 0.1667, 0.8333, 0.0694], ["N", 0.0, 0.0, 0.0694], ["N", 0.1667, 0.3333, 0.0694], ["N", 0.3333, 0.6667, 0.0694], ["N", 0.3333, 0.1667, 0.0694], ["N", 0.5, 0.5, 0.0694], ["N", 0.6667, 0.8333, 0.0694], ["N", 0.5, 0.0, 0.0694], ["N", 0.6667, 0.3333, 0.0694], ["N", 0.8333, 0.6667, 0.0694], ["N", 0.8333, 0.1667, 0.0694], ["Ga", 0.0, 0.5, 0.1113], ["Ga", 0.1667, 0.8333, 0.1113], ["Ga", 0.0, 0.0, 0.1113], ["Ga", 0.1667, 0.3333, 0.1113], ["Ga", 0.3333, 0.6667, 0.1113], ["Ga", 0.3333, 0.1667, 0.1113], ["Ga", 0.5, 0.5, 0.1113], ["Ga", 0.6667, 0.8333, 0.1113], ["Ga", 0.5, 0.0, 0.1113], ["Ga", 0.6667, 0.3333, 0.1113], ["Ga", 0.8333, 0.6667, 0.1113], ["Ga", 0.8333, 0.1667, 0.1113], ["N", 0.1667, 0.6667, 0.125], ["N", 0.3333, 1.0, 0.125], ["N", 0.1667, 0.1667, 0.125], ["N", 0.3333, 0.5, 0.125], ["N", 0.5, 0.8333, 0.125], ["N", 0.5, 0.3333, 0.125], ["N", 0.6667, 0.6667, 0.125], ["N", 0.8333, 1.0, 0.125], ["N", 0.6667, 0.1667, 0.125], ["N", 0.8333, 0.5, 0.125], ["N", 0.0, 0.8333, 0.125], ["N", 1.0, 0.3333, 0.125], ["Ga", 0.1667, 0.6667, 0.167], ["Ga", 0.3333, 1.0, 0.167], ["Ga", 0.1667, 0.1667, 0.167], ["Ga", 0.3333, 0.5, 0.167], ["Ga", 0.5, 0.8333, 0.167], ["Ga", 0.5, 0.3333, 0.167], ["Ga", 0.6667, 0.6667, 0.167], ["Ga", 0.8333, 1.0, 0.167], ["Ga", 0.6667, 0.1667, 0.167], ["Ga", 0.8333, 0.5, 0.167], ["Ga", 0.0, 0.8333, 0.167], ["Ga", 1.0, 0.3333, 0.167], ["N", 0.0, 0.5, 0.1807], ["N", 0.1667, 0.8333, 0.1807], ["N", 0.0, 0.0, 0.1807], ["N", 0.1667, 0.3333, 0.1807], ["N", 0.3333, 0.6667, 0.1807], ["N", 0.3333, 0.1667, 0.1807], ["N", 0.5, 0.5, 0.1807], ["N", 0.6667, 0.8333, 0.1807], ["N", 0.5, 0.0, 0.1807], ["N", 0.6667, 0.3333, 0.1807], ["N", 0.8333, 0.6667, 0.1807], ["N", 0.8333, 0.1667, 0.1807], ["Ga", 0.0, 0.5, 0.2226], ["Ga", 0.1667, 0.8333, 0.2226], ["Ga", 0.0, 0.0, 0.2226], ["Ga", 0.1667, 0.3333, 0.2226], ["Ga", 0.3333, 0.6667, 0.2226], ["Ga", 0.3333, 0.1667, 0.2226], ["Ga", 0.5, 0.5, 0.2226], ["Ga", 0.6667, 0.8333, 0.2226], ["Ga", 0.5, 0.0, 0.2226], ["Ga", 0.6667, 0.3333, 0.2226], ["Ga", 0.8333, 0.6667, 0.2226], ["Ga", 0.8333, 0.1667, 0.2226], ["N", 0.1667, 0.6667, 0.2363], ["N", 0.3333, 1.0, 0.2363], ["N", 0.1667, 0.1667, 0.2363], ["N", 0.3333, 0.5, 0.2363], ["N", 0.5, 0.8333, 0.2363], ["N", 0.5, 0.3333, 0.2363], ["N", 0.6667, 0.6667, 0.2363], ["N", 0.8333, 1.0, 0.2363], ["N", 0.6667, 0.1667, 0.2363], ["N", 0.8333, 0.5, 0.2363], ["N", 0.0, 0.8333, 0.2363], ["N", 1.0, 0.3333, 0.2363], ["H", 0.3333, 1.0, 0.2582], ["H", 0.1667, 0.1667, 0.2582], ["H", 0.3333, 0.5, 0.2582], ["H", 0.5, 0.8333, 0.2582], ["H", 0.6667, 0.6667, 0.2582], ["H", 0.6667, 0.1667, 0.2582], ["H", 0.8333, 0.5, 0.2582], ["H", 0.0, 0.8333, 0.2582], ["H", 1.0, 0.3333, 0.2582], ["O", 0.3994, 0.3542, 0.915], ["Er", 0.7011, 0.0253, 0.9349], ["O", 0.6579, 0.1749, 0.7699], ["O", 0.2035, 0.4309, 0.8947], ["O", 0.5936, 0.3116, 0.6409], ["O", 0.1674, 0.4894, 0.7864], ["O", 0.9014, 0.6271, 0.6994], ["O", 0.7041, 0.8557, 0.9593], ["O", 0.4898, 0.9244, 0.8479], ["O", 0.5981, 0.8654, 0.758], ["O", 0.8054, 0.8067, 0.6999], ["O", 0.6445, 0.6063, 0.9163], ["Si", 0.3166, 0.5363, 0.871], ["Er", 0.3296, 0.8374, 0.9301], ["Si", 0.172, 0.0247, 0.9477], ["O", 0.313, 0.1779, 0.9612], ["O", 0.7977, 0.9545, 0.9021], ["O", 0.9745, 0.4977, 0.9647], ["Er", 0.4243, 0.8955, 0.7264], ["Er", 0.7824, 0.0653, 0.7694], ["O", 0.5485, 0.2456, 0.8255], ["Er", 0.6435, 0.6955, 0.6677], ["O", 0.0537, 0.7423, 0.7816], ["Si", 0.355, 0.9227, 0.6584], ["O", 0.8663, 0.1938, 0.9585], ["O", 0.1736, 0.0475, 0.9144], ["Er", 0.4675, 0.1834, 0.7813], ["Si", 0.1344, 0.8251, 0.7513], ["Er", 0.7498, 0.3108, 0.7328], ["O", 0.5564, 0.5983, 0.7509], ["Si", 0.0611, 0.2178, 0.7313], ["O", 0.7043, 0.1579, 0.8664], ["Er", 0.1813, 0.2134, 0.8875], ["O", 0.0133, 0.8497, 0.737], ["O", 0.9566, 0.5462, 0.8676], ["O", 0.1606, 0.723, 0.7299], ["O", 0.3389, 0.8131, 0.6834], ["O", 0.952, 0.7475, 0.8944], ["O", 0.7801, 0.3764, 0.6845], ["Si", 0.9055, 0.5864, 0.7826], ["O", 0.5173, 0.9778, 0.9036], ["O", 0.2139, 0.3452, 0.9573], ["O", 0.8061, 0.6144, 0.6469], ["O", 0.8543, 0.4881, 0.918], ["Er", 0.6293, 0.1607, 0.6675], ["O", 0.2933, 0.961, 0.7548], ["O", 0.0056, 0.1175, 0.7592], ["O", 0.681, 0.8442, 0.6381], ["O", 0.2187, 0.3525, 0.7356], ["O", 0.274, 0.7136, 0.8207], ["Er", 0.4288, 0.4332, 0.7154], ["Er", 0.7459, 0.377, 0.8507], ["O", 0.5823, 0.3743, 0.7423], ["Er", 0.8206, 0.796, 0.9266], ["O", 0.3686, 0.6718, 0.7406], ["O", 0.2024, 0.9011, 0.9593], ["Er", 0.8109, 0.0097, 0.8563], ["Si", 0.9406, 0.7963, 0.7055], ["O", 0.4938, 0.3956, 0.7899], ["O", 0.2187, 0.8388, 0.8614], ["O", 0.0273, 0.0958, 0.6401], ["Si", 0.2838, 0.5339, 0.6632], ["Si", 0.4942, 0.7, 0.7622], ["O", 0.2918, 0.079, 0.8137], ["Er", 0.998, 0.2777, 0.6663], ["O", 0.6923, 0.3601, 0.9628], ["Si", 0.7738, 0.5183, 0.677], ["O", 0.0619, 0.1593, 0.6991], ["Er", 0.0739, 0.1071, 0.816], ["Er", 0.1034, 0.6711, 0.6744], ["O", 0.8477, 0.0618, 0.8103], ["Er", 0.123, 0.4741, 0.9361], ["Si", 0.5432, 0.4843, 0.8957], ["O", 0.8072, 0.1825, 0.6421], ["O", 0.4891, 0.4631, 0.965], ["Si", 0.5389, 0.0497, 0.8722], ["O", 0.0054, 0.5009, 0.6432], ["O", 0.159, 0.5026, 0.6872], ["O", 0.3828, 0.0597, 0.6758], ["O", 0.951, 0.2823, 0.7283], ["O", 0.3794, 0.2921, 0.6808], ["O", 0.2696, 0.4894, 0.8379], ["Si", 0.36, 0.3435, 0.9489], ["O", 0.4308, 0.1088, 0.8696], ["O", 0.5013, 0.9716, 0.9601], ["Si", 0.6049, 0.4935, 0.7671], ["O", 0.2041, 0.3837, 0.6443], ["O", 0.4636, 0.5428, 0.8753], ["O", 0.3381, 0.6923, 0.8755], ["O", 0.8795, 0.5467, 0.8161], ["O", 0.2965, 0.6544, 0.9578], ["O", 0.3195, 0.655, 0.64], ["Si", 0.8322, 0.4942, 0.952], ["Si", 0.9771, 0.6166, 0.8988], ["O", 0.1229, 0.6538, 0.915], ["O", 0.958, 0.9112, 0.8363], ["O", 0.9206, 0.4849, 0.7596], ["O", 0.7688, 0.5988, 0.773], ["O", 0.0691, 0.8677, 0.683], ["O", 0.4192, 0.574, 0.6832], ["O", 0.3051, 0.242, 0.8519], ["O", 0.0209, 0.1666, 0.8572], ["O", 0.0236, 0.9924, 0.9611], ["O", 0.4974, 0.4835, 0.6374], ["Er", 0.1766, 0.0859, 0.6702], ["O", 0.4916, 0.9778, 0.638], ["Si", 0.3275, 0.7945, 0.851], ["Si", 0.3934, 0.171, 0.8408], ["Si", 0.4567, 0.3293, 0.6497], ["O", 0.8477, 0.6456, 0.9616], ["O", 0.6188, 0.0947, 0.7116], ["O", 0.2094, 0.8467, 0.6399], ["Si", 0.2849, 0.5792, 0.809], ["Er", 0.014, 0.7546, 0.8434], ["O", 0.3264, 0.1983, 0.6332], ["Er", 0.1362, 0.5129, 0.7423], ["O", 0.6302, 0.5028, 0.6885], ["O", 0.6173, 0.4194, 0.8768], ["O", 0.4426, 0.6508, 0.7949]]}, "structure_after_r2scan": {"lattice_angstrom": [[9.567, 5.524, 0.0], [-9.567, 5.524, 0.0], [0.0, 0.0, 46.669]], "sites_fractional": [["Ga", 0.997, 0.5012, 0.6039], ["Ga", 0.1668, 0.8316, 0.601], ["Ga", 0.9966, 0.0097, 0.6048], ["Ga", 0.1696, 0.3351, 0.6023], ["Ga", 0.3288, 0.6634, 0.6005], ["Ga", 0.3274, 0.1652, 0.5949], ["Ga", 0.4986, 0.4997, 0.5981], ["Ga", 0.6658, 0.8342, 0.6011], ["Ga", 0.4969, 0.994, 0.5983], ["Ga", 0.6555, 0.3298, 0.6009], ["Ga", 0.826, 0.656, 0.6064], ["Ga", 0.8292, 0.1664, 0.6034], ["N", 0.1628, 0.6652, 0.5871], ["N", 0.3306, 0.9974, 0.5861], ["N", 0.1598, 0.1677, 0.5861], ["N", 0.3312, 0.499, 0.5867], ["N", 0.496, 0.8277, 0.5864], ["N", 0.4973, 0.333, 0.5847], ["N", 0.6694, 0.6657, 0.588], ["N", 0.8319, 0.0038, 0.5879], ["N", 0.6633, 0.1665, 0.5882], ["N", 0.8265, 0.4952, 0.589], ["N", 0.9947, 0.8327, 0.5924], ["N", 0.9996, 0.3341, 0.5898], ["Ga", 0.1659, 0.666, 0.5458], ["Ga", 0.3328, 0.9986, 0.5446], ["Ga", 0.1638, 0.167, 0.5451], ["Ga", 0.3324, 0.4995, 0.5453], ["Ga", 0.4996, 0.8316, 0.5452], ["Ga", 0.501, 0.3341, 0.544], ["Ga", 0.6685, 0.6672, 0.5462], ["Ga", 0.8339, 0.0013, 0.5464], ["Ga", 0.6674, 0.1674, 0.5459], ["Ga", 0.8328, 0.5003, 0.5467], ["Ga", 0.998, 0.8332, 0.5476], ["Ga", 0.0, 0.3337, 0.5471], ["N", 0.0, 0.5, 0.5318], ["N", 0.1667, 0.8333, 0.5318], ["N", 0.0, 0.0, 0.5318], ["N", 0.1667, 0.3333, 0.5318], ["N", 0.3333, 0.6667, 0.5318], ["N", 0.3333, 0.1667, 0.5318], ["N", 0.5, 0.5, 0.5318], ["N", 0.6667, 0.8333, 0.5318], ["N", 0.5, 0.0, 0.5318], ["N", 0.6667, 0.3333, 0.5318], ["N", 0.8333, 0.6667, 0.5318], ["N", 0.8333, 0.1667, 0.5318], ["Ga", 0.0, 0.5, 0.4899], ["Ga", 0.1667, 0.8333, 0.4899], ["Ga", 0.0, 0.0, 0.4899], ["Ga", 0.1667, 0.3333, 0.4899], ["Ga", 0.3333, 0.6667, 0.4899], ["Ga", 0.3333, 0.1667, 0.4899], ["Ga", 0.5, 0.5, 0.4899], ["Ga", 0.6667, 0.8333, 0.4899], ["Ga", 0.5, 0.0, 0.4899], ["Ga", 0.6667, 0.3333, 0.4899], ["Ga", 0.8333, 0.6667, 0.4899], ["Ga", 0.8333, 0.1667, 0.4899], ["N", 0.1667, 0.6667, 0.4762], ["N", 0.3333, 1.0, 0.4762], ["N", 0.1667, 0.1667, 0.4762], ["N", 0.3333, 0.5, 0.4762], ["N", 0.5, 0.8333, 0.4762], ["N", 0.5, 0.3333, 0.4762], ["N", 0.6667, 0.6667, 0.4762], ["N", 0.8333, 1.0, 0.4762], ["N", 0.6667, 0.1667, 0.4762], ["N", 0.8333, 0.5, 0.4762], ["N", 0.0, 0.8333, 0.4762], ["N", 1.0, 0.3333, 0.4762], ["Ga", 0.1667, 0.6667, 0.4342], ["Ga", 0.3333, 1.0, 0.4342], ["Ga", 0.1667, 0.1667, 0.4342], ["Ga", 0.3333, 0.5, 0.4342], ["Ga", 0.5, 0.8333, 0.4342], ["Ga", 0.5, 0.3333, 0.4342], ["Ga", 0.6667, 0.6667, 0.4342], ["Ga", 0.8333, 1.0, 0.4342], ["Ga", 0.6667, 0.1667, 0.4342], ["Ga", 0.8333, 0.5, 0.4342], ["Ga", 0.0, 0.8333, 0.4342], ["Ga", 1.0, 0.3333, 0.4342], ["N", 0.0, 0.5, 0.4205], ["N", 0.1667, 0.8333, 0.4205], ["N", 0.0, 0.0, 0.4205], ["N", 0.1667, 0.3333, 0.4205], ["N", 0.3333, 0.6667, 0.4205], ["N", 0.3333, 0.1667, 0.4205], ["N", 0.5, 0.5, 0.4205], ["N", 0.6667, 0.8333, 0.4205], ["N", 0.5, 0.0, 0.4205], ["N", 0.6667, 0.3333, 0.4205], ["N", 0.8333, 0.6667, 0.4205], ["N", 0.8333, 0.1667, 0.4205], ["Ga", 0.0, 0.5, 0.3786], ["Ga", 0.1667, 0.8333, 0.3786], ["Ga", 0.0, 0.0, 0.3786], ["Ga", 0.1667, 0.3333, 0.3786], ["Ga", 0.3333, 0.6667, 0.3786], ["Ga", 0.3333, 0.1667, 0.3786], ["Ga", 0.5, 0.5, 0.3786], ["Ga", 0.6667, 0.8333, 0.3786], ["Ga", 0.5, 0.0, 0.3786], ["Ga", 0.6667, 0.3333, 0.3786], ["Ga", 0.8333, 0.6667, 0.3786], ["Ga", 0.8333, 0.1667, 0.3786], ["N", 0.1667, 0.6667, 0.3649], ["N", 0.3333, 1.0, 0.3649], ["N", 0.1667, 0.1667, 0.3649], ["N", 0.3333, 0.5, 0.3649], ["N", 0.5, 0.8333, 0.3649], ["N", 0.5, 0.3333, 0.3649], ["N", 0.6667, 0.6667, 0.3649], ["N", 0.8333, 1.0, 0.3649], ["N", 0.6667, 0.1667, 0.3649], ["N", 0.8333, 0.5, 0.3649], ["N", 0.0, 0.8333, 0.3649], ["N", 1.0, 0.3333, 0.3649], ["H", 0.3333, 1.0, 0.343], ["H", 0.1667, 0.1667, 0.343], ["H", 0.3333, 0.5, 0.343], ["H", 0.5, 0.8333, 0.343], ["H", 0.6667, 0.6667, 0.343], ["H", 0.6667, 0.1667, 0.343], ["H", 0.8333, 0.5, 0.343], ["H", 0.0, 0.8333, 0.343], ["H", 1.0, 0.3333, 0.343], ["Ga", 0.9997, 0.5029, 0.0031], ["Ga", 0.1682, 0.841, 0.9993], ["Ga", 0.9967, 0.0002, 0.0003], ["Ga", 0.1716, 0.3354, 0.9996], ["Ga", 0.3326, 0.6689, 0.9968], ["Ga", 0.3354, 0.169, 0.0031], ["Ga", 0.5025, 0.5015, 0.0024], ["Ga", 0.669, 0.8355, 0.9986], ["Ga", 0.5014, 0.997, 0.9991], ["Ga", 0.6673, 0.3318, 0.0008], ["Ga", 0.8328, 0.6642, 0.0008], ["Ga", 0.8381, 0.1719, 0.9972], ["N", 0.1691, 0.6742, 0.0127], ["N", 0.336, 0.0022, 0.0137], ["N", 0.1661, 0.1679, 0.014], ["N", 0.3335, 0.5041, 0.0133], ["N", 0.4991, 0.8288, 0.0131], ["N", 0.5018, 0.3325, 0.0151], ["N", 0.6691, 0.669, 0.0136], ["N", 0.8345, 0.0037, 0.0135], ["N", 0.6679, 0.165, 0.0131], ["N", 0.8322, 0.4996, 0.0157], ["N", 0.9999, 0.8336, 0.0134], ["N", 0.0062, 0.3367, 0.0131], ["Ga", 0.1683, 0.6686, 0.0552], ["Ga", 0.3343, 0.9998, 0.0557], ["Ga", 0.1658, 0.167, 0.0559], ["Ga", 0.3327, 0.5012, 0.0553], ["Ga", 0.4998, 0.832, 0.0548], ["Ga", 0.501, 0.3333, 0.0565], ["Ga", 0.6675, 0.668, 0.0555], ["Ga", 0.833, 0.0007, 0.0551], ["Ga", 0.667, 0.166, 0.0549], ["Ga", 0.8326, 0.4999, 0.0566], ["Ga", 0.0001, 0.8332, 0.0554], ["Ga", 0.0003, 0.3324, 0.0553], ["N", 0.0, 0.5, 0.0694], ["N", 0.1667, 0.8333, 0.0694], ["N", 0.0, 0.0, 0.0694], ["N", 0.1667, 0.3333, 0.0694], ["N", 0.3333, 0.6667, 0.0694], ["N", 0.3333, 0.1667, 0.0694], ["N", 0.5, 0.5, 0.0694], ["N", 0.6667, 0.8333, 0.0694], ["N", 0.5, 0.0, 0.0694], ["N", 0.6667, 0.3333, 0.0694], ["N", 0.8333, 0.6667, 0.0694], ["N", 0.8333, 0.1667, 0.0694], ["Ga", 0.0, 0.5, 0.1113], ["Ga", 0.1667, 0.8333, 0.1113], ["Ga", 0.0, 0.0, 0.1113], ["Ga", 0.1667, 0.3333, 0.1113], ["Ga", 0.3333, 0.6667, 0.1113], ["Ga", 0.3333, 0.1667, 0.1113], ["Ga", 0.5, 0.5, 0.1113], ["Ga", 0.6667, 0.8333, 0.1113], ["Ga", 0.5, 0.0, 0.1113], ["Ga", 0.6667, 0.3333, 0.1113], ["Ga", 0.8333, 0.6667, 0.1113], ["Ga", 0.8333, 0.1667, 0.1113], ["N", 0.1667, 0.6667, 0.125], ["N", 0.3333, 1.0, 0.125], ["N", 0.1667, 0.1667, 0.125], ["N", 0.3333, 0.5, 0.125], ["N", 0.5, 0.8333, 0.125], ["N", 0.5, 0.3333, 0.125], ["N", 0.6667, 0.6667, 0.125], ["N", 0.8333, 1.0, 0.125], ["N", 0.6667, 0.1667, 0.125], ["N", 0.8333, 0.5, 0.125], ["N", 0.0, 0.8333, 0.125], ["N", 1.0, 0.3333, 0.125], ["Ga", 0.1667, 0.6667, 0.167], ["Ga", 0.3333, 1.0, 0.167], ["Ga", 0.1667, 0.1667, 0.167], ["Ga", 0.3333, 0.5, 0.167], ["Ga", 0.5, 0.8333, 0.167], ["Ga", 0.5, 0.3333, 0.167], ["Ga", 0.6667, 0.6667, 0.167], ["Ga", 0.8333, 1.0, 0.167], ["Ga", 0.6667, 0.1667, 0.167], ["Ga", 0.8333, 0.5, 0.167], ["Ga", 0.0, 0.8333, 0.167], ["Ga", 1.0, 0.3333, 0.167], ["N", 0.0, 0.5, 0.1807], ["N", 0.1667, 0.8333, 0.1807], ["N", 0.0, 0.0, 0.1807], ["N", 0.1667, 0.3333, 0.1807], ["N", 0.3333, 0.6667, 0.1807], ["N", 0.3333, 0.1667, 0.1807], ["N", 0.5, 0.5, 0.1807], ["N", 0.6667, 0.8333, 0.1807], ["N", 0.5, 0.0, 0.1807], ["N", 0.6667, 0.3333, 0.1807], ["N", 0.8333, 0.6667, 0.1807], ["N", 0.8333, 0.1667, 0.1807], ["Ga", 0.0, 0.5, 0.2226], ["Ga", 0.1667, 0.8333, 0.2226], ["Ga", 0.0, 0.0, 0.2226], ["Ga", 0.1667, 0.3333, 0.2226], ["Ga", 0.3333, 0.6667, 0.2226], ["Ga", 0.3333, 0.1667, 0.2226], ["Ga", 0.5, 0.5, 0.2226], ["Ga", 0.6667, 0.8333, 0.2226], ["Ga", 0.5, 0.0, 0.2226], ["Ga", 0.6667, 0.3333, 0.2226], ["Ga", 0.8333, 0.6667, 0.2226], ["Ga", 0.8333, 0.1667, 0.2226], ["N", 0.1667, 0.6667, 0.2363], ["N", 0.3333, 1.0, 0.2363], ["N", 0.1667, 0.1667, 0.2363], ["N", 0.3333, 0.5, 0.2363], ["N", 0.5, 0.8333, 0.2363], ["N", 0.5, 0.3333, 0.2363], ["N", 0.6667, 0.6667, 0.2363], ["N", 0.8333, 1.0, 0.2363], ["N", 0.6667, 0.1667, 0.2363], ["N", 0.8333, 0.5, 0.2363], ["N", 0.0, 0.8333, 0.2363], ["N", 1.0, 0.3333, 0.2363], ["H", 0.3333, 1.0, 0.2582], ["H", 0.1667, 0.1667, 0.2582], ["H", 0.3333, 0.5, 0.2582], ["H", 0.5, 0.8333, 0.2582], ["H", 0.6667, 0.6667, 0.2582], ["H", 0.6667, 0.1667, 0.2582], ["H", 0.8333, 0.5, 0.2582], ["H", 0.0, 0.8333, 0.2582], ["H", 1.0, 0.3333, 0.2582], ["O", 0.3931, 0.3477, 0.9155], ["Er", 0.6864, 0.016, 0.9365], ["O", 0.6595, 0.1503, 0.7692], ["O", 0.1856, 0.4199, 0.8932], ["O", 0.5897, 0.3032, 0.6408], ["O", 0.1576, 0.5001, 0.7837], ["O", 0.8989, 0.6194, 0.6983], ["O", 0.6928, 0.85, 0.96], ["O", 0.5008, 0.9288, 0.85], ["O", 0.5928, 0.8424, 0.7586], ["O", 0.8033, 0.7986, 0.6997], ["O", 0.618, 0.6123, 0.9112], ["Si", 0.2981, 0.5174, 0.8687], ["Er", 0.3203, 0.8389, 0.9309], ["Si", 0.1636, 0.0243, 0.947], ["O", 0.305, 0.1768, 0.9616], ["O", 0.7734, 0.9466, 0.9026], ["O", 0.9737, 0.4978, 0.9639], ["Er", 0.4268, 0.8774, 0.7258], ["Er", 0.7711, 0.0349, 0.7732], ["O", 0.5505, 0.239, 0.8252], ["Er", 0.6378, 0.6854, 0.6683], ["O", 0.0517, 0.7128, 0.7796], ["Si", 0.3591, 0.9181, 0.6586], ["O", 0.8512, 0.1826, 0.9587], ["O", 0.1765, 0.0586, 0.9142], ["Er", 0.4732, 0.1621, 0.7804], ["Si", 0.134, 0.8038, 0.7497], ["Er", 0.7456, 0.2826, 0.7309], ["O", 0.5546, 0.576, 0.751], ["Si", 0.0542, 0.1987, 0.7307], ["O", 0.701, 0.1686, 0.8686], ["Er", 0.1958, 0.214, 0.8846], ["O", 0.0131, 0.8334, 0.7369], ["O", 0.9414, 0.5795, 0.8667], ["O", 0.1581, 0.7033, 0.7276], ["O", 0.3421, 0.808, 0.6833], ["O", 0.9581, 0.7639, 0.9067], ["O", 0.7665, 0.3653, 0.6851], ["Si", 0.9038, 0.5534, 0.7799], ["O", 0.5086, 0.981, 0.9051], ["O", 0.2098, 0.3491, 0.9573], ["O", 0.7856, 0.6066, 0.6473], ["O", 0.8573, 0.4899, 0.9171], ["Er", 0.6321, 0.1557, 0.6667], ["O", 0.2945, 0.9369, 0.7534], ["O", 0.9884, 0.1071, 0.7595], ["O", 0.6743, 0.8328, 0.6388], ["O", 0.2109, 0.3365, 0.735], ["O", 0.2816, 0.7174, 0.8203], ["Er", 0.4227, 0.4244, 0.7146], ["Er", 0.7418, 0.3827, 0.8504], ["O", 0.5841, 0.3502, 0.7404], ["Er", 0.797, 0.7876, 0.9265], ["O", 0.3688, 0.6488, 0.7384], ["O", 0.1961, 0.9015, 0.9587], ["Er", 0.7972, 0.0299, 0.86], ["Si", 0.9382, 0.7868, 0.7051], ["O", 0.4872, 0.3657, 0.7872], ["O", 0.2266, 0.8274, 0.8628], ["O", 0.0264, 0.0785, 0.6419], ["Si", 0.273, 0.5204, 0.6625], ["Si", 0.4886, 0.6757, 0.7616], ["O", 0.3091, 0.0428, 0.8116], ["Er", 0.9976, 0.2376, 0.6683], ["O", 0.6912, 0.3548, 0.962], ["Si", 0.7665, 0.5104, 0.6772], ["O", 0.0661, 0.1297, 0.7005], ["Er", 0.0592, 0.0772, 0.8186], ["Er", 0.1041, 0.6682, 0.6746], ["O", 0.8354, 0.0303, 0.8144], ["Er", 0.1229, 0.4796, 0.9347], ["Si", 0.5276, 0.472, 0.8943], ["O", 0.8156, 0.1806, 0.6431], ["O", 0.4846, 0.4611, 0.9646], ["Si", 0.5345, 0.0535, 0.874], ["O", 0.9943, 0.5307, 0.6416], ["O", 0.1472, 0.4893, 0.6857], ["O", 0.3861, 0.0558, 0.6754], ["O", 0.9516, 0.2651, 0.7213], ["O", 0.3751, 0.2829, 0.6809], ["O", 0.2405, 0.4764, 0.836], ["Si", 0.3525, 0.3412, 0.9492], ["O", 0.4232, 0.1062, 0.8695], ["O", 0.4902, 0.9648, 0.9608], ["Si", 0.6026, 0.466, 0.7652], ["O", 0.1914, 0.37, 0.6437], ["O", 0.4229, 0.4821, 0.8706], ["O", 0.3557, 0.6829, 0.8733], ["O", 0.8873, 0.5116, 0.8134], ["O", 0.2901, 0.6563, 0.9573], ["O", 0.3082, 0.6428, 0.6397], ["Si", 0.8293, 0.4915, 0.9511], ["Si", 0.9767, 0.6337, 0.8997], ["O", 0.1252, 0.6525, 0.9124], ["O", 0.9868, 0.8799, 0.8309], ["O", 0.917, 0.458, 0.7553], ["O", 0.766, 0.5678, 0.7726], ["O", 0.0691, 0.8581, 0.6832], ["O", 0.409, 0.5583, 0.6824], ["O", 0.2788, 0.2036, 0.8449], ["O", 0.0128, 0.1392, 0.8598], ["O", 0.0172, 0.9934, 0.9609], ["O", 0.4905, 0.4742, 0.6375], ["Er", 0.1838, 0.0716, 0.6702], ["O", 0.4954, 0.9742, 0.6379], ["Si", 0.3407, 0.7924, 0.8517], ["Si", 0.3891, 0.1502, 0.838], ["Si", 0.4528, 0.3209, 0.6498], ["O", 0.8311, 0.6361, 0.9612], ["O", 0.613, 0.0743, 0.7096], ["O", 0.2132, 0.8469, 0.6402], ["Si", 0.2734, 0.5732, 0.8072], ["Er", 0.0521, 0.738, 0.8325], ["O", 0.3229, 0.1898, 0.6332], ["Er", 0.1323, 0.4954, 0.7385], ["O", 0.6244, 0.4973, 0.6897], ["O", 0.611, 0.4098, 0.8781], ["O", 0.4305, 0.6279, 0.7941]]}, "definitions": "The barrier for holes is the channel's valence edge less the insulator's, and that for electrons is the insulator's conduction edge less the channel's. By our own rule, the glass's valence edge passes over one filled level for every 20 anions, which in oxides usually puts it 0.2 to 0.7 eV under the highest, and with nitrogen can put it further. Its conduction edge passes over up to as many empty levels that are spread over fewer than ten atoms.", "run_times": ["r²SCAN and HSE06 on the channel's crystal in our DFT code (4 atoms): 11 s on 16 vCPUs (Intel Xeon).", "melt, quench and vibrations of the glass with PET-MAD, 6 runs (110 atoms): 1,765 to 1,879 s each on 4 vCPUs (AMD EPYC).", "r²SCAN relaxation of the glass in our DFT code, 6 runs (110 atoms): 159 to 420 s each on 16 vCPUs (AMD EPYC, Intel Xeon).", "levels of the glass in our DFT code, once with HSE06 and twice with dielectric-dependent PBE0, 6 runs (110 atoms): 327 to 532 s each on 16 vCPUs (AMD EPYC, Intel Xeon).", "melt and quench of the insulator on the channel with PET-MAD, 10 runs (287 atoms): 1,208 to 2,146 s each on 16 vCPUs (AMD EPYC, Intel Xeon).", "r²SCAN relaxation of the stack in our DFT code, 10 runs (377 atoms): 475 to 1,125 s each on 16 vCPUs (AMD EPYC, Intel Xeon)."]}